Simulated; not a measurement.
{"formula": "Mg3BN3", "space_group": "P6_3/mmc", "property": "surface energy and band edges", "of": {"face": "(0 0 0 1)", "terminations": ["Mg, with N at 0.62 Å beneath it as cut", "MgN, with Mg at 2.04 Å beneath it as cut"]}, "method": {"name": "r²SCAN on a slab", "program": "dft"}, "notes": ["The cut breaks 18.5 Mg–N (2.04 to 2.66 Å) bonds per nm², for the two new faces together.", "The slab's two sides differ, so its energy and stress are their means, and any pair of numbers is in the order of the terminations.", "The slab is bare and stoichiometric. A learned potential (PET-OMat) chose its cut.", "The remaining notes are on the crystal's structure and ground state.", "The gap in r²SCAN is typically 20 to 30% too narrow, by our tests."], "caution": "Some of these results are doubtful; see the notes after them.", "structure": {"cell": {"a": 3.535, "c": 16.005}, "sites": [["Mg", "2b", 0, 0, 0.25], ["Mg", "4f", "1/3", "2/3", 0.1227], ["B", "2a", 0, 0, 0], ["N", "2c", "1/3", "2/3", 0.25], ["N", "4e", 0, 0, 0.0837]], "relaxed_in": "r²SCAN", "starting_structure": "a measured one from the Crystallography Open Database", "slab": {"atoms": 28, "thickness_A": 32.0, "surface_cell": {"a": 3.53, "b": 3.53, "gamma": 120.0}}}, "values": {"mean_surface_energy_J_per_m2": null, "ionisation_energy_eV": null, "electron_affinity_eV": null}, "ground_state": {"method": "r²SCAN", "program": "dft", "energy_above_hull_meV_per_atom": 16, "magnetic_order": "none"}, "notes_on_the_results": {"notes": ["As cut, the slab has an electric field inside, from a polar cut or from charge that passes between its sides, and it wasn't relaxed. Another termination of this face needn't have one. Such a field tilts a slab's levels, and makes its energy depend on its thickness. So its figures are unreliable, and none is given as a value.", "The remaining notes are on the crystal's structure and ground state.", "Only estimates put some other structures of this formula higher, so one may still be lower. They rest partly on a stored DFT result in the DFT code's r²SCAN+rVV10, shifted by a fit to the scale of the DFT code's r²SCAN, and partly on a structure that a learned potential relaxed, and DFT didn't."], "on_the_method": {"known_error": "None applies, since it gives no value."}}, "run_times": {"this_property": ["The learned potential PET-OMat, first guess at the structure, which DFT may not use (14 atoms): 8 s on 4 vCPUs (Intel Xeon).", "The learned potential PET-OMat, screening and relaxations of candidate slabs, 4 runs (at most 128 atoms): from 64 s (1 face) to 12 min (15 faces) on 16 vCPUs, summing to 19 min.", "r²SCAN relaxation in a fixed cell, 7 runs (cell with vacuum): from 54 s (56 atoms, 5 k-points, 4 steps) to 8.3 h (168 atoms, 18 k-points, 15 steps) on 16 vCPUs (AMD EPYC), summing to 9.1 h.", "r²SCAN single point, 14 runs: from 3 s (14 atoms, 1,280 k-points) to 15 min (112 atoms, 32 k-points, cell with vacuum) on 16 vCPUs, summing to 50 min.", "r²SCAN single point, 7 runs: from 7 s (14 atoms, 72 k-points) to 44 s (28 atoms, 36 k-points, cell with vacuum) on 4 vCPUs, summing to 2.4 min.", "r²SCAN single point, 2 runs (168 atoms, 32 k-points, cell with vacuum): 20 to 23 min each on 32 vCPUs (AMD EPYC).", "r²SCAN single point with band energies, 2 runs (cell with vacuum): 2.1 min (84 atoms, 12 k-points, bands at 23 k-points) and 4.5 min (126 atoms, 8 k-points, bands at 14 k-points) on 16 vCPUs (AMD EPYC).", "r²SCAN single point with band energies, 2 runs (14 atoms, bands at 1 k-point): 2 s (72 k-points) and 3 s (98 k-points) on 4 vCPUs (AMD EPYC).", "r²SCAN single point with band energies (168 atoms, 32 k-points, bands at 17 k-points, cell with vacuum): 35 min on 32 vCPUs (AMD EPYC).", "HSE06 single point, 3 runs: from 12 s (14 atoms, 98 k-points) to 21 min (84 atoms, 2 k-points, cell with vacuum) on 16 vCPUs (AMD EPYC), summing to 26 min.", "HSE06 single point (112 atoms, 6 k-points, cell with vacuum): 82 min on 32 vCPUs (AMD EPYC).", "Together these used 258 vCPU-hours.", "These runs were for 5 cuts of its faces together."]}}